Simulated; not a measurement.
{"reaction": "LaCp2(NH2) → LaCp2 + NH2", "what": "Loss of NH2 from amidobis(cyclopentadienyl)lanthanum as a radical, in the gas", "ligands": {"Cp": "cyclopentadienyl", "NH2": "amido"}, "about": "Each species is calculated as one uncharged molecule in vacuum, in its lowest form found, whatever its form in a real solid, liquid or vapour. Molecules are chosen to fill series, and some have never been made.", "series": ["Loss of NH2 from MCp2(NH2) as a radical, in the gas", "Loss of X from LaCp2X as a radical, in the gas", "Loss of NH2 from La(NH2)Z2 as a radical, in the gas"], "method": {"program": "The DFT code, in Gaussian basis sets, with all electrons and scalar relativity (X2C).", "structures": "Shapes, conformers and spins were searched with the learned potential OrbMol-v2. The lowest few of each spin were then relaxed in PBE0-D3(BJ), which also gave the harmonic vibrations. That used x2c-TZVPPall on C and H, and the energies' basis on other atoms.", "energies": "Single points on those structures, each with a search for lower electronic states, in x2c-TZVPPall (quadruple zeta from K on) with added diffuse functions, and with no counterpoise correction. Open shells are unrestricted, and so is a singlet where that lowers it. Each species has the spin that is lowest in ωB97M-V, which is the main method. ωB97M(2) is a double hybrid. Its second-order term can fail badly for a partly filled d shell, above all in the first row.", "CCSD(T)": "On restricted Hartree–Fock orbitals, in x2c-TZVPPall, plus MP2's change on going to x2c-QZVPPall with added diffuse functions. Hf to Hg instead have cc-pwCVTZ-PP and cc-pwCVQZ-PP, with core potentials. The valence is correlated, with any shells just under it, and the rest is frozen. It isn't extrapolated to a complete basis.", "thermal_terms": "An ideal gas at 1 bar, of rigid rotors with PBE0-D3(BJ)'s unscaled harmonic vibrations. The entropy of modes under about 100 cm⁻¹ is damped by Grimme's formula. Only one conformer counts, so entropies and free energies of floppy molecules are rough. All the methods share these terms, and the spin–orbit shift.", "charges_and_bond_orders": "Intrinsic charges and spin populations come from the DFT code's own form of intrinsic atomic orbitals, and bond orders are Wiberg–Mayer indices in similar orbitals.", "spin_orbit_coupling": "Its shift is that of self-consistent two-component PBE0, in a triple-zeta basis with spin–orbit core potentials on heavy atoms. A light degenerate radical has its first-order lowering instead, and a free F, Cl or Br atom has its hydride's shift plus that lowering (an atom's from the DFT code's built-in PBE atom)."}, "check_against_measurements": "This reaction counts as unchecked, as the check had too few cases like it. On 30 measured transition metals' bond enthalpies (nearly all to F, Cl or methyl, and none of them to Zr or Hf), ωB97M-V is off by a mean of 18 kJ/mol (4.8%), and passes the marks that were set beforehand.", "check_of_the_search": "Of 139 random reactions that were searched again, with 2.5 times the effort and other random starts, 0 of 263 species and 2 of 32 saddles came out over 4 kJ/mol lower. The largest fall in a barrier was 41 kJ/mol (13%). The reaction enthalpies moved by a mean of 0.1 kJ/mol (0.04%). That leaves out 1 whose repeat hadn't ended.", "doubts": ["Some of these results are doubtful; see the notes after them."], "products_less_reactants": {"enthalpy_at_298_K_kJ_per_mol": {"ωB97M-V": 404.5, "PBE0-D3(BJ)": 379.2, "r²SCAN-D4": 373.3, "ωB97M(2)": 394.6, "CCSD(T)": 398.2}, "its_parts_kJ_per_mol": {"ωB97M-V electronic energy": 414.6, "spin–orbit shift": -0.2, "PBE0-D3(BJ) zero-point energy": -11.8, "heating to 298 K": 1.9}, "ωB97M-V_Gibbs_energy_at_1_bar_kJ_per_mol": {"298 K": 361, "500 K": 330, "700 K": 299}, "D3(BJ)_dispersion's_part_of_PBE0's_value_kJ_per_mol": 6.0}, "the_broken_bond_in_PBE0-D3(BJ)": {"ligand": "NH2", "distances_Å": {"La–N": 2.268}, "bond_order": 1.07, "relaxed_force_constant_N_per_m": 185, "ligand's_intrinsic_charge_e": -0.36, "ligand's_Bader_charge_e": -0.67, "electronic_energy_to_part_the_unrelaxed_fragments_kJ_per_mol": 396, "their_relaxation_afterwards_kJ_per_mol": {"the rest": -7, "the ligand": -1}}, "ceilings_on_the_rate": {"method": "A rough ceiling, as no path was searched: the equilibrium constant, times the rate at which the two products would rejoin if every collision of hard spheres 5 Å across did so, and at most kT/h. A barrier to rejoining, a change of spin or the need to line up makes the real rate lower, perhaps by powers of ten. It's the forward rate alone, in the high-pressure limit, so a small molecule at a reactor's pressure can be far slower, and a surface far faster. The rates aren't checked against measurements, and an error of 10 kJ/mol changes one 8-fold at 300 °C. The methods share their entropies, whose error can be tenfold too, and isn't in the spread.", "200 °C": {"log10_of_the_rate_per_s": {"ωB97M-V": -26.8, "PBE0-D3(BJ)": -24.0, "r²SCAN-D4": -23.4, "ωB97M(2)": -25.7, "CCSD(T)": -26.1}, "spread_across_methods_in_powers_of_ten": 3.5, "in_ωB97M-V": {"set_by": "the products' parting", "ΔH_kJ_per_mol": 403, "log10_of_the_prefactor_of_exp(−ΔH/RT)_per_s": 17.6}}, "300 °C": {"log10_of_the_rate_per_s": {"ωB97M-V": -19.1, "PBE0-D3(BJ)": -16.7, "r²SCAN-D4": -16.2, "ωB97M(2)": -18.2, "CCSD(T)": -18.5}, "spread_across_methods_in_powers_of_ten": 2.8, "in_ωB97M-V": {"set_by": "the products' parting", "ΔH_kJ_per_mol": 402, "log10_of_the_prefactor_of_exp(−ΔH/RT)_per_s": 17.5}}, "400 °C": {"log10_of_the_rate_per_s": {"ωB97M-V": -13.6, "PBE0-D3(BJ)": -11.6, "r²SCAN-D4": -11.2, "ωB97M(2)": -12.8, "CCSD(T)": -13.1}, "spread_across_methods_in_powers_of_ten": 2.4, "in_ωB97M-V": {"set_by": "the products' parting", "ΔH_kJ_per_mol": 400, "log10_of_the_prefactor_of_exp(−ΔH/RT)_per_s": 17.5}}}, "species": [{"species": "LaCp2(NH2)", "name": "amidobis(cyclopentadienyl)lanthanum", "formula": "C10H12LaN", "spin": "singlet", "starts_relaxed": {"by the learned potential": 32, "by DFT, until clearly higher": 3}, "in_PBE0-D3(BJ)": {"bonds_to_the_centre": [{"ligand": "Cp", "count": 2, "binds": "by 5 of its 5 possible donor atoms", "distances_Å": {"La–C": [2.818, 2.819, 2.823, 2.824, 2.826]}, "sum_of_those_bonds'_orders": 1.01, "ligand's_intrinsic_charge_e": -0.42}, {"ligand": "NH2", "count": 1, "distances_Å": {"La–N": 2.268}, "bond_order": 1.07, "relaxed_force_constant_N_per_m": 185, "ligand's_intrinsic_charge_e": -0.36}], "angles_degrees": {"Cp–La–Cp": [137], "Cp–La–N": [111]}, "centre's_charge_e": {"intrinsic": 1.2, "Bader": 1.96}, "dipole_moment_D": 0.1, "highest_filled_level_eV": -6.34, "orbital_gap_eV": 5.12, "zero_point_energy_kJ_per_mol": 498.8, "entropy_at_298_K_J_per_mol_K": 488, "strongest_harmonic_infrared_bands_[cm⁻¹,km/mol]": [[482, 125], [495, 126], [783, 391], [1038, 75], [1530, 48]], "atoms_Å": "La 0.000 0.000 0.000; C 2.200 -1.512 0.922; C 1.150 -1.828 1.811; C 0.197 -2.592 1.109; C 0.648 -2.734 -0.218; C 1.890 -2.071 -0.330; H 3.090 -0.949 1.164; H 1.105 -1.566 2.859; H -0.715 -3.003 1.518; H 0.151 -3.290 -1.001; H 2.503 -2.016 -1.219; C -2.143 1.594 -0.921; C -2.618 0.268 -1.010; C -2.801 -0.220 0.299; C -2.423 0.796 1.197; C -2.021 1.920 0.442; H -1.921 2.248 -1.752; H -2.844 -0.265 -1.924; H -3.174 -1.199 0.566; H -2.472 0.740 2.276; H -1.692 2.869 0.840; N 1.450 1.577 -0.745; H 2.455 1.485 -0.839; H 1.224 2.519 -1.044"}}, {"species": "LaCp2", "name": "bis(cyclopentadienyl)lanthanum", "formula": "C10H10La", "spin": "doublet", "⟨S²⟩_in_ωB97M-V": 0.751, "starts_relaxed": {"by the learned potential": 32, "by DFT, until clearly higher": 2}, "in_PBE0-D3(BJ)": {"bonds_to_the_centre": [{"ligand": "Cp", "count": 1, "binds": "by 5 of its 5 possible donor atoms", "distances_Å": {"La–C": [2.745, 2.759, 2.76, 2.773, 2.783]}, "sum_of_those_bonds'_orders": 1.26, "ligand's_intrinsic_charge_e": -0.35}, {"ligand": "Cp", "count": 1, "binds": "by 5 of its 5 possible donor atoms", "distances_Å": {"La–C": [2.728, 2.752, 2.758, 2.793, 2.802]}, "sum_of_those_bonds'_orders": 1.25, "ligand's_intrinsic_charge_e": -0.35}], "angles_degrees": {"Cp–La–Cp": [129]}, "centre's_charge_e": {"intrinsic": 0.71, "Bader": 1.33}, "centre's_intrinsic_spin_population": 0.95, "dipole_moment_D": 2.79, "highest_filled_level_eV": -3.16, "orbital_gap_eV": 1.9, "zero_point_energy_kJ_per_mol": 436.6, "entropy_at_298_K_J_per_mol_K": 441, "strongest_harmonic_infrared_bands_[cm⁻¹,km/mol]": [[261, 32], [764, 126], [778, 149], [796, 33], [1033, 91]], "atoms_Å": "La 0.000 0.000 0.000; C 1.328 -2.401 0.289; C 1.629 -1.962 -1.016; C 0.455 -2.049 -1.793; C -0.576 -2.543 -0.972; C -0.040 -2.754 0.316; H 2.026 -2.481 1.109; H 2.596 -1.629 -1.365; H 0.362 -1.790 -2.837; H -1.592 -2.738 -1.283; H -0.574 -3.156 1.167; C 0.038 2.046 -1.839; C -0.129 2.722 -0.611; C 1.061 2.590 0.130; C 1.968 1.827 -0.629; C 1.338 1.495 -1.848; H -0.683 1.994 -2.641; H -1.011 3.268 -0.305; H 1.253 3.006 1.110; H 2.974 1.563 -0.339; H 1.782 0.935 -2.658"}}, {"species": "NH2", "name": "aminyl radical", "formula": "H2N", "smiles": "[NH2]", "spin": "doublet", "⟨S²⟩_in_ωB97M-V": 0.753}], "notes_on_the_results": {"doubts": ["CCSD(T) is unsure for LaCp2, whose T1 diagnostic is 0.070."]}, "run_times": ["search over shapes, conformers and spins, with the learned potential OrbMol-v2, 3 runs (3 to 24 atoms): 13 to 136 s each on 4 vCPUs (AMD EPYC).", "PBE0-D3(BJ) relaxations and vibrations, in the DFT code, 2 runs (21 to 24 atoms): 290 to 525 s each on 16 vCPUs (AMD EPYC).", "single points in four functionals, with PBE0's charges and bond orders, in the DFT code, 2 runs (21 to 24 atoms): 130 to 377 s each on 16 vCPUs (AMD EPYC).", "PBE0-D3(BJ) relaxations and vibrations, in the DFT code (3 atoms): 11 s on 4 vCPUs (AMD EPYC).", "single points in four functionals, with PBE0's charges and bond orders, in the DFT code (3 atoms): 13 s on 4 vCPUs (AMD EPYC).", "PBE0 single points without and with spin–orbit coupling, in the DFT code, 2 runs (21 to 24 atoms): 17 to 123 s each on 8 vCPUs (AMD EPYC).", "CCSD(T) in a triple-zeta basis, and MP2 in a quadruple-zeta one, in the DFT code, 2 runs (21 to 24 atoms): 48 to 235 s each on one H100.", "PBE0 single points without and with spin–orbit coupling, in the DFT code (3 atoms): 6 s on 4 vCPUs (AMD EPYC).", "CCSD(T) in a triple-zeta basis, and MP2 in a quadruple-zeta one, in the DFT code (3 atoms): 6 s on 4 vCPUs (AMD EPYC).", "PBE0-D3(BJ) single points of the two unrelaxed fragments, in the DFT code (21 atoms): 77 s on 8 vCPUs (AMD EPYC)."]}